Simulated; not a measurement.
{"formula": "Ca2Co2Ga3", "space_group": "C2/m", "property": "magnetic ordering temperature, exchange couplings and magnons", "method": {"name": "r²SCAN linear response, with a classical Monte Carlo", "program": "The DFT code and UppASD 6.0.2"}, "notes": ["The spins are turned slightly, with all the electrons free to relax, and the energy is mapped on E = −Σ J e·e over pairs of unit vectors, so a positive J favours parallel spins.", "The model leaves out anisotropy, which can hold a collinear order against a small gain.", "The Curie–Weiss temperature is much rougher than an ordering temperature, and can have the wrong sign where couplings compete.", "A coupling's neighbours are the number of such pairs that an atom of its first site has, on average.", "The remaining notes are on the crystal's structure and ground state.", "r²SCAN puts the magnetic metals Cr, Fe and Co too low in energy beside many of their compounds, so one that has been made can seem unstable, most of all where that element is among its competing phases.", "r²SCAN can give a metal moments that are too large, or that the real one lacks, and can choose the wrong order."], "caution": "Some of these results are doubtful; see the notes after them.", "structure": {"cell": {"a": 10.371, "b": 3.997, "c": 7.224, "beta": 120.4}, "sites": [["Ca", "4i", 0.3571, 0, 0.2347], ["Co", "4i", 0.3866, 0, 0.807], ["Ga", "2a", 0, 0, 0], ["Ga", "4i", 0.1559, 0, 0.4413]], "relaxed_in": "r²SCAN", "starting_structure": "a calculated one from the Alexandria database"}, "values": {"neel_temperature_K": null, "mean_field_temperature_K": null, "curie_weiss_temperature_K": -8.4, "model_keeps_the_order": false, "magnon_bandwidth_meV": null, "mean_spins_with_what_they_induce_μB": {"Co": 0.82}, "chief_couplings": [{"pair": "Co–Co", "distance_Å": 2.58, "neighbours": 1, "spins": "parallel", "J_meV": 39.2}, {"pair": "Co–Co", "distance_Å": 4.0, "neighbours": 2, "spins": "parallel", "J_meV": -13.5}, {"pair": "Co–Co", "distance_Å": 4.36, "neighbours": 2, "spins": "opposed", "J_meV": -7.8}, {"pair": "Co–Co", "distance_Å": 4.76, "neighbours": 2, "spins": "parallel", "J_meV": 9.3}, {"pair": "Co–Co", "distance_Å": 6.72, "neighbours": 4, "spins": "opposed", "J_meV": -3.1}, {"pair": "Co–Co", "distance_Å": 6.93, "neighbours": 1, "spins": "parallel", "J_meV": 4.6}, {"pair": "Co–Co", "distance_Å": 8.0, "neighbours": 2, "spins": "parallel", "J_meV": 2.8}, {"pair": "Co–Co", "distance_Å": 8.0, "neighbours": 2, "spins": "parallel", "J_meV": -0.4}, {"pair": "Co–Co", "distance_Å": 8.4, "neighbours": 2, "spins": "parallel", "J_meV": -6.0}]}, "ground_state": {"method": "r²SCAN", "program": "dft", "energy_above_hull_meV_per_atom": 122, "magnetic_order": "antiferromagnetic"}, "notes_on_the_results": {"notes": ["In this calculation it is a metal.", "All of one atom's couplings add up to: Co +58.9 meV. In such a sum each counts as positive where it favours this order. The model fades them out between 12 and 24 Å, and each sum is of the faded ones, though the chief couplings are given whole. In the model, parallel spins lie 31 meV per spin above this order, with the structure held.", "Cooled in UppASD, the model ends in a spiral or canted state, 11 meV per spin below this order. That gain is 27.1% of the cooled state's energy. In that state the Co–Co pairs at 4.00 Å that are parallel in this order have a mean cosine of −0.14, and the Co–Co pairs at 8.40 Å that are parallel in this order have a mean cosine of −0.96.", "In a classical Monte Carlo (UppASD) the cooled state orders at 175 K, against 312 K in mean field. Since that state isn't the collinear order that was calculated, neither of its temperatures is given as a value. Couplings from small turns may not hold so far from the calculated order, so they suggest only that turning some spins would lower it. Moments this small change their size as they turn, which the model leaves out, so the temperatures may be wrong by a factor of two or more.", "The response is on a k-mesh of 378 points, with a smearing of 0.1 eV.", "A metal's distant couplings converge slowly. In our test on 142 metals of up to 16 atoms, by the force theorem, a k-mesh 1.5 times as fine, with the couplings faded out by 36 Å, changed the mean-field temperature by a median 1%. It changed those stiffnesses and magnon speeds that we would give as values by a median 3%, and one in ten by over 14%, and it reversed the order's stability against small turns in 9 of the metals."]}, "run_times": {"this_property": ["r²SCAN single point (14 atoms, 60 k-points, spin-polarised, light settings): 11 s on 4 vCPUs (AMD EPYC).", "r²SCAN single point with exchange couplings (14 atoms, 378 k-points, spin-polarised): 10 min on 16 vCPUs (Intel Xeon).", "UppASD, classical Heisenberg Monte Carlo temperature scan with the model's ground state (4 spins and 1,790 couplings per cell, supercells of some thousands of spins): 8.5 min on 2 vCPUs (AMD EPYC).", "Together these used 3.0 vCPU-hours."]}}